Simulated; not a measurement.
{"formula": "Ag3CuRh2O6", "space_group": "C2/m", "property": "plasma frequency and Fermi velocity", "method": {"name": "r²SCAN+U (U = 3 eV on Cu)", "program": "The DFT code and BoltzTraP2 26.3.1", "known_error": "In our tests on 28 metals, its plasma frequencies missed the measured ones by 13% in the median and were mostly too high, most of all in the magnets Fe and FeSn, at 1.7 and 2.6 times the measured."}, "notes": ["BoltzTraP2 interpolated the bands from 996 irreducible k-points. The sums over the Fermi surface are at 300 K, without spin–orbit coupling. The plasma frequency is Drude's, unscreened. All electrons are taken to have one mean free path λ, which isn't calculated. Correlations that make electrons heavier are left out.", "These figures depend on the U, and this method can leave a real Mott insulator metallic.", "These are the figures of the magnetic order that is given, and can change much with that order.", "The remaining notes are on the crystal's structure and ground state.", "r²SCAN+U can choose the wrong magnetic order, or give one to a crystal that really has none."], "caution": "The crystal's structure or ground state is in some doubt; see the notes after the results.", "structure": {"cell": {"a": 5.247, "b": 9.161, "c": 6.47, "beta": 106.3}, "sites": [["Ag", "2a", 0, 0, 0], ["Ag", "4g", 0, 0.3308, 0], ["Cu", "2d", 0, 0.5, 0.5], ["Rh", "4h", 0, 0.1665, 0.5], ["O", "4i", 0.1145, 0, 0.3382], ["O", "8j", 0.1117, 0.3315, 0.3357]], "relaxed_in": "r²SCAN+U (U = 3 eV on Cu)", "starting_structure": "a calculated one, made by putting other elements into a structure from the Materials Project or the Crystallography Open Database and relaxing it with the learned potential PET-OMat"}, "values": {"plasma_frequency_eV": 1.09, "rms_fermi_velocity_1e5_m_per_s": 1.78, "resistivity_times_mean_free_path_1e-16_ohm_m2": 77.1, "lowest_plasma_frequency_eV": 0.86, "highest_plasma_frequency_eV": 1.2, "resistivity_times_mean_free_path_along_best_axis_1e-16_ohm_m2": 63.4, "resistivity_times_mean_free_path_along_worst_axis_1e-16_ohm_m2": 115, "spin_polarisation_of_current_percent": -99}, "ground_state": {"method": "r²SCAN+U", "program": "dft", "energy_above_hull_meV_per_atom": 0, "magnetic_order": "ferromagnetic"}, "notes_on_the_results": {"notes": ["The plasma frequency is 1.20 eV at 8° from [10−1], 1.18 along b and 0.86 at 21° from [101], with a root mean square of 1.09.", "The resistivity times λ is 63.4 × 10⁻¹⁶ Ω m² at 7° from [10−1], 69.2 along b and 115 at 20° from [101], with a harmonic mean of 77.1.", "The mean plasma frequency is 0.06 eV for the majority spin and 1.09 eV for the minority spin, which add in squares. In these sums the two spins have 0.00 and 0.18 states per eV and atom. With one relaxation time, the current's spin polarisation is 99%, in favour of the minority spin.", "The remaining notes are on the crystal's structure and ground state.", "The crystal comes out as a metal with its U, which suits insulators: a U favours moments, and an order of charges or orbitals that would open a gap can be missed."]}, "run_times": {"this_property": ["r²SCAN+U single point with band energies, 6 runs (12 atoms, 768 k-points, spin-polarised): from 40 s (bands at 160 k-points) to 80 s (bands at 498 k-points) on 16 vCPUs (AMD EPYC), summing to 5.5 min.", "BoltzTraP2, band interpolation and Boltzmann transport, 3 runs (12 atoms, 8 bands): from 5 s (160 irreducible k-points) to 9 s (996 irreducible k-points) on 4 vCPUs (AMD EPYC), summing to 19 s.", "Together these used 89 vCPU-minutes."]}}